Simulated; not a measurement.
{"formula": "NaAlP2S6", "space_group": "Fdd2", "property": "band gap", "method": {"name": "HSE06, without phonons or spin–orbit coupling, but for the values that name the coupling", "program": "dft", "known_error": "In our tests on 150 semiconductors to which it gave 1 to 4 eV, HSE06 missed the measured gap by 0.3 eV on average, and was up to about 1 eV too narrow in ionic ones."}, "notes": ["HSE06's band edges were sought on its k-mesh, at points where the ground state's bands lie at or near their edges, and where its own levels pointed to a narrower gap. So a place that symmetry doesn't fix is usually taken from those bands, and is only rough.", "Coordinates of k are in the reciprocal axes of the conventional cell."], "values": {"band_gap_eV": 3.71, "gap_type": "indirect", "valence_top_at": "near k = (0.45, 0.29, 0)", "conduction_bottom_at": "Γ", "least_direct_gap_eV": 3.76, "least_direct_gap_at": "Γ", "band_gap_with_spin_orbit_eV": 3.7}, "structure": {"cell": {"a": 8.198, "b": 11.026, "c": 20.862}, "sites": [["Na", "8a", 0, 0, 0], ["Al", "8a", 0, 0, 0.3361], ["P", "16b", 0.1102, 0.4409, 0.6758], ["S", "16b", 0.0038, 0.2786, 0.8487], ["S", "16b", 0.03, 0.2392, 0.5099], ["S", "16b", 0.034, 0.267, 0.668]], "relaxed_in": "r²SCAN", "starting_structure": "a calculated one from the Materials Project"}, "ground_state": {"method": "r²SCAN", "program": "dft", "energy_above_hull_meV_per_atom": 0, "band_gap_eV": 3.06, "magnetic_order": "none"}, "notes_on_the_results": {"notes": ["The gap with spin–orbit coupling is HSE06's, less the 0.01 eV that the coupling takes from the gap in r²SCAN on this structure."]}, "run_times": {"this_property": ["HSE06 single point with band energies (20 atoms, 15 k-points, bands at 5 k-points): 40 s on 16 vCPUs (AMD EPYC).", "r²SCAN+SOC single point with band energies (20 atoms, 24 k-points, with a search for the band edges over many further k-points): 89 s on 16 vCPUs (AMD EPYC).", "Together these used 34 vCPU-minutes.", "Of these, the runs added for a study of the band edges with spin–orbit coupling (methods run: r²SCAN+SOC) used 24 vCPU-minutes.", "A calculation may also rest on runs that weren't added for it."]}}